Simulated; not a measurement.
{"formula": "Ge2VF8", "space_group": "P-1", "property": "orbital make-up of the electronic states", "method": {"name": "r²SCAN+U+rVV10 (U = 1 eV on V), with Löwdin's projections of the states", "program": "our DFT code", "known_error": "In our tests on eleven compounds of Cr to Ni, VASP's U, which acts on other orbitals than our DFT code's, gave the d states 1 to 9 points more of the valence edge, in one made the lowest empty state another band's, and moved the d states' centre up by up to 0.4 eV and the anion's p down by up to 0.6 in the five where those were compared, while another choice of orbitals often changes a share by 10 to 60% of itself."}, "notes": ["Our DFT code projects the states on free atoms' orbitals, made orthogonal by Löwdin's method, and our own script averages over energy, so counts and shares are approximate.", "A shell's centre is the mean energy of the middle 80% of its filled states, over all its element's atoms, and its marks are the means around their 10% and 90% points. Its count includes its share of the bonds, so a formally empty shell has one too.", "What a shell has below the lowest energy that is counted, as in the 2s bands of N, O and F, is left out, so its count can be short.", "Energies are from the valence-band top, and states are counted down to −12 eV, or −17 for Ge 4s. A shell may have gaps between its marks, so its centre is a mean and needn't be a level. Weight in a distant band can pull a mark far out, and the centre too.", "The U lowers the filled states of the shell that it acts on and raises the empty ones, so these figures depend on its size.", "The shares of the highest filled and the lowest empty state are means over any states that are degenerate with them. Those within 0.3 eV can differ, since a flatter band nearby can outweigh that state.", "The rest of the states lies in shells that aren't named, such as most elements' outer s, or in no orbital, as between the atoms. Most metals' empty p shells aren't projected on, so their neighbours' counts and shares take in part of that weight.", "The remaining notes are on the crystal's structure and ground state.", "In our tests on five chlorides and bromides, the gap in r²SCAN with a U was up to 1.5 eV too narrow. We have tested no fluoride, whose gap may be several eV too narrow.", "r²SCAN+U+rVV10 can choose the wrong magnetic order, or give one to a crystal that really has none.", "A U can give moments to a compound with one d electron that really has none, as it does the metal SrVO₃, and VO₂, whose ions really pair."], "caution": "The crystal's structure or ground state is in some doubt; see the notes after the results.", "structure": {"cell": {"a": 4.808, "b": 5.284, "c": 7.198, "alpha": 109.69, "beta": 104.24, "gamma": 97.15}, "sites": [["Ge", "2i", 0.228, 0.6832, 0.3668], ["V", "1a", 0, 0, 0], ["F", "2i", 0.1865, 0.9331, 0.8144], ["F", "2i", 0.2243, 0.7986, 0.1329], ["F", "2i", 0.2871, 0.335, 0.1695], ["F", "2i", 0.3755, 0.2146, 0.5376]], "relaxed_in": "r²SCAN+U+rVV10 (U = 1 eV on V)", "starting_structure": "a calculated one from the Alexandria database"}, "values": {"filled_shells": {"Ge 4s": {"electrons_per_atom": 1.7, "centre_eV": -3.66, "lower_mark_eV": -8.1, "upper_mark_eV": -0.3}, "Ge 4p": {"electrons_per_atom": 0.9, "centre_eV": -3.4, "lower_mark_eV": -5.9, "upper_mark_eV": -0.5}, "V 3d": {"electrons_per_atom": 2.7, "centre_eV": -4.01, "lower_mark_eV": -6.2, "upper_mark_eV": -0.3}, "F 2p": {"electrons_per_atom": 5.5, "centre_eV": -4.16, "lower_mark_eV": -6.2, "upper_mark_eV": -2.7}}, "shares_within_0.3_eV_of_the_valence_band_top_percent": {"Ge 4s": 35, "F 2p": 33, "V 3d": 19, "Ge 4p": 12, "the rest": 2}, "shares_within_0.3_eV_of_the_conduction_band_bottom_percent": {"V 3d": 77, "F 2p": 20, "Ge 4p": 1, "the rest": 2}, "shares_of_the_highest_filled_state_percent": {"Ge 4s": 47, "F 2p": 36, "Ge 4p": 16, "the rest": 1}, "shares_of_the_lowest_empty_state_percent": {"V 3d": 76, "F 2p": 19, "Ge 4p": 2, "Ge 4s": 1, "the rest": 2}}, "ground_state": {"method": "r²SCAN+U+rVV10", "program": "our DFT code", "energy_above_hull_meV_per_atom": 121, "magnetic_order": "antiferromagnetic", "kind_of_order_is_decided_in_this_method": false}, "notes_on_the_results": {"notes": ["The remaining notes are on the crystal's structure and ground state.", "The crystal's relaxation began in space group C2/m with 11 atoms in the primitive cell, and didn't keep that symmetry.", "The magnetic order is undecided, since the lowest states are too close to rank with confidence.", "The electrons with a U may settle in several states, and this is the lowest that a search found in this cell."]}, "run_times": {"this_property": ["Our DFT code, r²SCAN+U+rVV10 single point with density of states (22 atoms, 72 k-points, 648-point k-mesh for the density of states, spin-polarised): 2.0 min on 16 vCPUs (AMD EPYC)."]}}